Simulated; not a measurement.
{"formula": "CeCu2Si2", "space_group": "I4/mmm", "property": "a calculation that gave no result", "of": {"calculation": "magnetocrystalline anisotropy", "settings": {"functional": "r2SCAN", "self-consistent": false}}, "method": {"name": "magnetocrystalline anisotropy, for the crystal as relaxed in r²SCAN", "program": "dft"}, "notes": ["The remaining notes are on the crystal's structure and ground state.", "r²SCAN leaves the 4f electron of trivalent Ce at the Fermi level, which can make an insulator a metal. A partly filled 4f shell has several states in r²SCAN, and a calculation can end in one that is up to 0.1 eV per atom above the lowest.", "r²SCAN can give a metal moments that are too large, or that the real one lacks, and can choose the wrong order."], "structure": {"cell": {"a": 4.065, "c": 9.925}, "sites": [["Ce", "2a", 0, 0, 0], ["Cu", "4d", 0, 0.5, 0.25], ["Si", "4e", 0, 0, 0.3789]], "relaxed_in": "r²SCAN", "starting_structure": "a measured one from the Crystallography Open Database"}, "ground_state": {"method": "r²SCAN", "program": "dft", "energy_above_hull_meV_per_atom": 0, "magnetic_order": "antiferromagnetic"}, "notes_on_the_results": {"notes": ["The anisotropy is not settled, since the spins' response to spin–orbit coupling could not be solved."]}, "run_times": {"this_calculation": ["r²SCAN single point with force-theorem magnetic anisotropy, stopped by an error (10 atoms, 240 k-points, spin-polarised): 58 s on 16 vCPUs (AMD EPYC)."]}}